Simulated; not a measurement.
{"formula": "Na3Np2SbTe6", "space_group": "C2/m", "property": "magnetic ground state among collinear orders", "method": {"name": "r²SCAN+rVV10", "program": "dft", "known_error": "On compounds of Ce, Yb and the actinides in our tests, it told rightly whether a magnet has a net moment or is an antiferromagnet in 29 of 41, and gave moments to 30 of 43 that have no magnetic order."}, "notes": ["The moments are spins alone, and a site's is that within a sphere whose radius is about 0.4 of its atom's shortest bond.", "A label such as Te1 counts that element's sites, in the structure's order.", "The values with spin–orbit coupling rest on a further run, with no atom moved and the spins started along c. All the others leave it out. A small change in an actinide's spin doesn't show that the coupling matters little.", "A partly filled 5f shell has several states in r²SCAN, and a calculation can end in one that is up to 0.1 eV per atom above the lowest, with another gap and another ranking of the magnetic orders.", "The moments on neptunium are the spins alone, without the orbital moment, which opposes the spin and is usually as large or larger. The real moments on neptunium, and their order, may be quite different, or they may vanish.", "With moments on an open 5f shell, the gap in r²SCAN+rVV10 was typically one to two thirds of HSE06's in our tests, both without spin–orbit coupling, which may narrow them.", "With spin–orbit coupling a gap in r²SCAN+rVV10 is usually too narrow, so it needn't be nearer the real one than the gap without."], "caution": "Some of these results are doubtful; see the notes after them.", "values": {"magnetic_order": "antiferromagnetic", "kind_of_order_is_decided_in_this_method": false, "net_moment_μB_per_formula_unit": 0.0, "site_moments_μB": {"Np": [3.85, -3.85], "Te1": [0.03, -0.03], "Te2": [0.03, -0.03, 0.0]}, "with_spin_orbit": {"sizes_of_spin_moments_μB": {"Np": 3.71}}, "without_it_on_the_same_k_points": {"sizes_of_spin_moments_μB": {"Np": 3.85}}, "list_of_orders_from_another_structure_or_filling": [{"order": "parallel spins", "energy_meV_per_magnetic_atom": 0}, {"order": "the ground state's order (spins opposed in 1/3 of the Np–Np pairs at 4.48 Å and all at 7.86 Å)", "energy_meV_per_magnetic_atom": 1.7}, {"order": "spins opposed in 1/3 of the Np–Np pairs at 4.48 Å and none at 7.86 Å", "energy_meV_per_magnetic_atom": 1.8}, {"order": "spins opposed in 2/3 of the Np–Np pairs at 4.48 Å and all at 7.86 Å", "energy_meV_per_magnetic_atom": 5.7}, {"order": "spins opposed in all of the Np–Np pairs at 4.48 Å and none at 7.86 Å", "energy_meV_per_magnetic_atom": 12.5}]}, "structure": {"cell": {"a": 7.772, "b": 13.514, "c": 7.828, "beta": 109.44}, "sites": [["Na", "2a", 0, 0, 0], ["Na", "4g", 0, 0.3345, 0], ["Np", "4h", 0, 0.1662, 0.5], ["Sb", "2d", 0, 0.5, 0.5], ["Te", "4i", 0.2534, 0, 0.7377], ["Te", "8j", 0.242, 0.3373, 0.7389]], "relaxed_in": "r²SCAN+rVV10", "starting_structure": "a calculated one from the Alexandria database"}, "ground_state": {"method": "r²SCAN+rVV10", "program": "dft", "energy_above_hull_meV_per_atom": 7}, "notes_on_the_results": {"notes": ["By their coarse meshes of k-points, the list's energies can be several meV off.", "The runs in the list of orders had another structure, spin state or filling of the orbitals than the ground state, so their energies don't measure the coupling of its spins.", "Spins are opposed in 1/3 of the Np–Np pairs at 4.50 Å. The spins form (1 1 −1) layers 1.9 to 3.8 Å apart, two up and two down.", "This is the lowest state found from 13 collinear starts. The list's distances and energies, per Np, are from rougher runs with fewer k-points, on the structure relaxed from parallel spins. With the two compared states relaxed and with the full k-points, this state lies 211 meV per Np below parallel spins. The list leaves out further states, from +6.1 up.", "In its magnetic order, a distortion strains the crystal by up to 0.4% and shifts atoms by up to 0.01 Å, which is averaged out in the structure that is given.", "The ground state's band edges weren't searched for again with spin–orbit coupling, so its gap with that may be too wide.", "Its orders lie further apart than couplings of spins could put them, mostly by their fillings of the 5f orbitals, so the order is in doubt."]}}